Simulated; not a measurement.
{"formula": "Ti2CoIr2PdAl2", "space_group": "P-4m2", "property": "altermagnetism and spin splitting", "method": {"name": "r²SCAN", "program": "dft", "known_error": "Its classing of a given order agreed with a second analysis for all 137 antiferromagnets in our tests, so it is as sure as the calculated order and structure."}, "notes": ["In the calculated order, spins are opposed in all of the Co–Co pairs at 4.27 Å and in none at 6.04 Å. The real crystal's pattern can be another.", "The values leave out spin–orbit coupling.", "The remaining notes are on the crystal's structure and ground state.", "r²SCAN puts the magnetic metals Cr, Fe and Co too low in energy beside many of their compounds, so one that has been made can seem unstable, most of all where that element is among its competing phases.", "r²SCAN can give a metal moments that are too large, or that the real one lacks, and can choose the wrong order."], "values": {"is_altermagnet": false, "largest_spin_moment_within_a_sphere_μB": 1.58}, "structure": {"cell": {"a": 4.272, "c": 6.155}, "sites": [["Ti", "2g", 0, 0.5, 0.2403], ["Co", "1a", 0, 0, 0], ["Ir", "1b", 0.5, 0.5, 0], ["Ir", "1d", 0, 0, 0.5], ["Pd", "1c", 0.5, 0.5, 0.5], ["Al", "2g", 0, 0.5, 0.7553]], "relaxed_in": "r²SCAN", "starting_structure": "a calculated one from the Open Quantum Materials Database"}, "ground_state": {"method": "r²SCAN", "program": "dft", "energy_above_hull_meV_per_atom": 14, "magnetic_order": "antiferromagnetic"}, "notes_on_the_results": {"notes": ["It isn't an altermagnet, since a translation takes one spin's atoms to the other's, which makes the two spins' bands the same at every k-point. None of the orders that were searched is one."]}}